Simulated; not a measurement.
{"formula": "C10H24Mn2O14", "space_group": "P-1", "property": "magnetic ground state among collinear orders", "method": {"name": "r²SCAN+rVV10", "program": "dft", "known_error": "On insulators without a U in our tests, it told rightly whether a magnet has a net moment or is an antiferromagnet in 124 of 135, missed measured ordered moments by 0.4 μB on average, and gave an order to 9 of 22 that really have none. Its competing phases and elements may have used one too. Put on one zero, their energies agreed within 0.13 meV per atom in nine of ten, but about one magnetic run in fifty ended in another state."}, "notes": ["The moments are spins alone, and a site's is that within a sphere whose radius is about 0.4 of its atom's shortest bond.", "Without a U, the gap in r²SCAN+rVV10 of a compound with moments on an open d shell can be several times too narrow."], "caution": "Some of these results are doubtful; see the notes after them.", "structure": {"cell": {"a": 7.569, "b": 7.818, "c": 7.77, "alpha": 85.07, "beta": 81.72, "gamma": 70.67}, "sites": [["Mn", "2i", 0.2207, 0.1571, 0.1176], ["H", "2i", 0.0157, 0.3519, 0.8566], ["H", "2i", 0.0624, 0.8149, 0.089], ["H", "2i", 0.1898, 0.0932, 0.7359], ["H", "2i", 0.1937, 0.9201, 0.6477], ["H", "2i", 0.2048, 0.4515, 0.4888], ["H", "2i", 0.3001, 0.3737, 0.6835], ["H", "2i", 0.3165, 0.0908, 0.4469], ["H", "2i", 0.3031, 0.5795, 0.9399], ["H", "2i", 0.3434, 0.5208, 0.1542], ["H", "2i", 0.3663, 0.6836, 0.4412], ["H", "2i", 0.4435, 0.6331, 0.6465], ["H", "2i", 0.5081, 0.0779, 0.3279], ["C", "2i", 0.0787, 0.6237, 0.698], ["C", "2i", 0.2511, 0.4956, 0.5998], ["C", "2i", 0.405, 0.5677, 0.0303], ["C", "2i", 0.4101, 0.756, 0.0552], ["C", "2i", 0.411, 0.5725, 0.5382], ["O", "2i", 0.0405, 0.44, 0.2106], ["O", "2i", 0.0491, 0.7928, 0.6915], ["O", "2i", 0.0525, 0.2221, 0.9003], ["O", "2i", 0.2509, 0.88, 0.0826], ["O", "2i", 0.2629, 0.0074, 0.6456], ["O", "2i", 0.3694, 0.1289, 0.3319], ["O", "2i", 0.4356, 0.2166, 0.9473]], "relaxed_in": "r²SCAN+rVV10", "starting_structure": "a measured one from the Crystallography Open Database"}, "values": {"magnetic_order": "antiferromagnetic", "kind_of_order_is_decided_in_this_method": true, "net_moment_μB_per_formula_unit": 0.0, "site_moments_μB": {"Mn": [4.18, -4.18]}, "list_of_orders": [{"order": "the ground state's order (spins opposed in all of the Mn–Mn pairs at 4.35 Å, all at 5.34 Å, all at 5.61 Å and all at 7.05 Å)", "energy_meV_per_magnetic_atom": -1.5}, {"order": "spins opposed in all of the Mn–Mn pairs at 4.35 Å, all at 5.34 Å, all at 5.61 Å and none at 7.05 Å", "energy_meV_per_magnetic_atom": -1.5}, {"order": "spins opposed in all of the Mn–Mn pairs at 4.35 Å, none at 5.34 Å, all at 5.61 Å and none at 7.05 Å", "energy_meV_per_magnetic_atom": -1.3}, {"order": "spins opposed in all of the Mn–Mn pairs at 4.35 Å, none at 5.34 Å, all at 5.61 Å and all at 7.05 Å", "energy_meV_per_magnetic_atom": -1.3}, {"order": "parallel spins", "energy_meV_per_magnetic_atom": 0}]}, "ground_state": {"method": "r²SCAN+rVV10", "program": "dft", "energy_above_hull_meV_per_atom": 67}, "notes_on_the_results": {"notes": ["By their coarse meshes of k-points, the list's energies can be several meV off.", "Its volume ends 5% smaller than in the measured structure from which it began. The calculation leaves out thermal and zero-point expansion.", "Spins are opposed in all of the Mn–Mn pairs at 4.35 Å and in all at 5.34 Å. The spins form alternating (100) layers, 3.1 to 4.0 Å apart.", "This is the lowest state found from 16 collinear starts. The list's distances and energies, per Mn, are from rougher runs with fewer k-points, on the structure relaxed from parallel spins. With the full k-points, and relaxed only where that promised a gain, this state lies 1.5 meV per Mn below parallel spins. Relaxing this order promised next to no gain, so its structure is the one to which the parallel start relaxed. The list leaves out further states, from −1.2 up."]}}